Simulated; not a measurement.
{"formula": "La6RuIr2Pt", "space_group": "R3", "property": "relaxed structure and formation energy", "method": {"name": "r²SCAN", "program": "our DFT code", "known_error": "On alloys and other crystals with few anions or none in our tests, it missed measured formation enthalpies by 0.05 eV per atom and volumes by 1.5% on average. Its competing phases and elements may have used any of our builds. Put on one zero, their energies agreed within 0.13 meV per atom in nine of ten, but about one magnetic run in fifty ended in another state."}, "notes": ["A learned potential took the relaxation's first steps, and DFT finished it. No distortion of lower symmetry was looked for, except any that an order of spins or orbitals brings, so the crystal may be unstable against one.", "The values with spin–orbit coupling rest on a further run, with no atom moved. All the others leave it out. In our tests on six compounds, our DFT code and VASP differed by 0.01 eV per atom on average in the coupling's effect on the formation energy.", "The hull is built from a list of measured and predicted phases of these elements, in the same method. Most of those were relaxed by a learned potential and then loosely by DFT, which in a few left the potential's cell as it was.", "In our tests the cohesive energies of 22 transition metals missed by 0.4 eV per atom on average, and a compound carries its elements' errors in proportion.", "The states at the Fermi level are averaged over about 0.1 eV.", "A label such as La1 counts that element's sites, in the structure's order.", "The formation energy is relative to double hcp La, hcp Ru, fcc Ir and fcc Pt.", "Our list of phases has no other structure of this formula, so none was compared."], "structure": {"cell": {"a": 7.246, "c": 19.83}, "sites": [["La", "9b", 0.004, 0.6588, 0], ["La", "9b", 0.0049, 0.3349, 0.1632], ["Ru", "3a", 0, 0, 0.4127], ["Ir", "3a", 0, 0, 0.248], ["Ir", "3a", 0, 0, 0.7501], ["Pt", "3a", 0, 0, 0.9154]], "relaxed_in": "r²SCAN", "before_relaxation": {"source": "a calculated one from the Alexandria database", "space_group": "R3", "cell": {"a": 7.252, "c": 19.848}, "sites": [["La", "9b", 0.0013, 0.6592, 0], ["La", "9b", 0.0074, 0.335, 0.1634], ["Ru", "3a", 0, 0, 0.4131], ["Ir", "3a", 0, 0, 0.249], ["Ir", "3a", 0, 0, 0.7508], ["Pt", "3a", 0, 0, 0.9144]]}}, "values": {"formation_energy_eV_per_atom": -0.688, "energy_above_hull_meV_per_atom": 46, "cohesive_energy_eV_per_atom": 5.67, "band_gap_eV": 0.0, "states_at_fermi_level_per_eV_per_atom": 0.45, "unenhanced_sommerfeld_coefficient_mJ_per_K2_per_mol_of_atoms": 1.06, "density_g_per_cm3": 8.36, "volume_Å3_per_atom": 30.06, "magnetic_order": "none", "formation_energy_with_spin_orbit_eV_per_atom": -0.657, "band_gap_with_spin_orbit_eV": 0.0, "states_at_fermi_level_with_spin_orbit_per_eV_per_atom": 0.45, "dimensions_of_bonding": 3, "is_polar": true, "nearest_neighbours_Å": {"La–Ru": 2.84, "La–Ir": 2.9, "La–Pt": 2.98}, "neighbours": {"La1": "1 Ru at 2.84 Å, 2 Ir at 2.90 and 2.92 Å, 1 Pt at 3.00 Å and 10 La at 4.00 to 4.19 Å", "La2": "2 Ir at 2.91 and 2.94 Å, 1 Ru at 2.91 Å, 1 Pt at 2.98 Å and 12 La at 4.00 to 4.23 Å", "Ru": "6 La (3 at 2.84 and 3 at 2.91 Å)", "Ir1": "6 La (3 at 2.90 and 3 at 2.94 Å)", "Ir2": "6 La (3 at 2.91 and 3 at 2.92 Å) and 1 Pt at 3.28 Å", "Pt": "6 La (3 at 2.98 and 3 at 3.00 Å) and 1 Ir at 3.28 Å"}, "shortest_distances_of_other_pairs_Å": {"Ru–Ir": 3.27}, "lowest_mixture_of_other_formulas": [{"formula": "La4Ir2Pt", "space_group": "I-42d", "share_of_atoms": 0.7, "formation_energy_eV_per_atom": -0.912, "structure_is_from": "Alexandria"}, {"formula": "La2Ru", "space_group": "Pnma", "share_of_atoms": 0.3, "formation_energy_eV_per_atom": -0.319, "structure_is_from": "OQMD"}], "energy_above_that_mixture_meV_per_atom": 46}, "notes_on_the_results": {"notes": ["No lower state came from starting with parallel spins."]}, "run_times": {"relaxation_and_ground_state": ["The learned potential PET-MAD, first guess at the structure, which DFT may not use (10 atoms): 14 s on 4 vCPUs (Intel Xeon).", "Our DFT code, r²SCAN single point, 4 runs (10 atoms): from 21 s (5×5×5 k-mesh, light settings) to 72 s (50 k-points, spin-polarised) on 4 vCPUs (AMD EPYC), summing to 2.8 min.", "Our DFT code, r²SCAN single point (10 atoms, 7×7×7 k-mesh): 14 s on 16 vCPUs (AMD EPYC).", "Our DFT code, r²SCAN relaxation (10 atoms, 5×5×5 k-mesh, 5 steps): 15 s on 16 vCPUs (AMD EPYC).", "Our DFT code, r²SCAN single point with band energies (10 atoms, 196 k-points, bands at 145 k-points): 29 s on 16 vCPUs (AMD EPYC).", "Our DFT code, r²SCAN single point with density of states (10 atoms, 4×4×4 k-mesh, 8×8×8 k-mesh for the density of states): 16 s on 16 vCPUs (AMD EPYC).", "Our DFT code, r²SCAN+SOC single point with density of states (10 atoms, 4×4×4 k-mesh, 8×8×8 k-mesh for the density of states): 50 s on 16 vCPUs (AMD EPYC).", "Together these used 45 vCPU-minutes."]}}